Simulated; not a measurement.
{"molecule": "ScCp3", "what": "The cross section and rate for the ionisation of tris(cyclopentadienyl)scandium by electrons, with its polarisability, in the gas", "formula": "C15H15Sc", "ligands": {"Cp": "cyclopentadienyl"}, "about": "Each species is calculated as one molecule in vacuum, in its lowest form found. Molecules are chosen to fill series, and some have never been made.", "series": ["The ions of MCp3, in the gas", "The ions of ScCp2X, in the gas", "The ions of ScX3, in the gas", "The ions of ScCpₙ, in the gas", "The ions of ScCp₃₋ₙHₙ, in the gas", "The ions of ScCp₃₋ₙ(SiH3)ₙ, in the gas", "The ions of ScCp₃₋ₙBrₙ, in the gas", "The ions of ScCp₃₋ₙ(SH)ₙ, in the gas"], "method": {"structure": "The lowest form found of the neutral, a singlet, from starts that the learned potential OrbMol-v2 proposed. It was relaxed in ωB97X-D3(BJ), in PySCF.", "cross_section": "The binary-encounter-Bethe (BEB) model of Kim and Rudd (Phys. Rev. A 50, 3954), a formula with no fitted constant, on the binding and kinetic energies of Hartree–Fock orbitals from PySCF 2.15.1. Those are in def2-TZVP. The level with the largest share (100%) of the orbital that ωB97X-D3(BJ)'s ion lacks is moved to ωB97M-V's vertical ionisation energy, as is any that lies above that, and the others keep Hartree–Fock's energies, which are often too deep. The rates depend strongly on those levels, so they're rougher than the peak. It's the total over all the ions that a collision gives, but leaves out excitation followed by autoionisation. Orbitals of like energies are listed together. Atoms beyond Ne have that basis uncontracted, and SBKJC core potentials, after Huo and Kim (Chem. Phys. Lett. 319, 576). Ionisation from those cores is left out.", "on_G₀W₀'s_levels": "The same sum, on ωB97X-D3(BJ)'s orbitals in that basis, with their binding energies from PySCF's G₀W₀ (density-fitted, by analytic continuation), and with no level moved. Each estimates a band of the photoelectron spectrum, without spin–orbit coupling, though beyond about 20 eV a real band often breaks up into satellites. Levels that DFT puts deeper than 40 eV only keep DFT's energies, and are marked so. A level's make-up is Löwdin's, in the free atoms' orbitals.", "dipole_and_polarisability": "ωB97M-V without its VV10 term, in PySCF, with all electrons in x2c-TZVPPall and diffuse functions. The polarisability is the electronic part alone, from the dipole in small static fields."}, "checks_against_measurements": ["On 1 measured peak cross section of a transition metal's compound, BEB on Hartree–Fock's levels is off by 0.30 Å² (2.0%), but that is too few to judge. BEB on G₀W₀'s levels is off by 9.7%.", "The rates, and the cross sections away from the peak, aren't checked.", "On 23 measured first photoelectron bands of transition metals' compounds (mostly closed shells), G₀W₀ is off by a mean of 0.25 eV (2.6%) and at most 0.7 eV, which passes the limit of 5% that was set beforehand. Their deeper levels aren't checked.", "On 16 measured polarisabilities (of hydrides, halides, three metallocenes and OsO4), ωB97M-V is off by a mean of 0.31 Å³ (3.6%), which passes the limit of 6% that was set beforehand, as do its trends. It had no case like this one, so this counts as unchecked."], "vertical_ionisation_energy_eV": {"ωB97M-V": 6.96, "PBE0-D3(BJ)": 6.64, "r²SCAN-D4": 6.52, "B2GP-PLYP-D3(BJ)": 6.73}, "Hartree–Fock_orbitals_[binding_eV,kinetic_eV,electrons]": [[6.9, 33.6, 2, "moved to the ionisation energy"], [8.7, 31.1, 4], [9.2, 26.9, 2], [9.3, 29.9, 4], [13.9, 27.1, 4], [14.0, 37.2, 6], [14.4, 35.9, 8], [14.9, 34.1, 10], [15.4, 22.8, 2], [18.9, 26.9, 4], [19.4, 25.7, 2], [19.8, 36.1, 6], [20.2, 34.2, 6], [25.9, 41.6, 8], [26.2, 40.1, 4], [31.7, 38.5, 6], [44.2, 56.9, 6], [71.9, 32.5, 2], [305.4, 435.9, 30]], "BEB_cross_section_Å²": {"8 eV": 0.318, "10 eV": 1.79, "12 eV": 4.09, "15 eV": 7.4, "20 eV": 14.6, "30 eV": 25.5, "50 eV": 34.3, "70 eV": 36.1, "100 eV": 35.0, "200 eV": 27.6, "500 eV": 16.1, "1000 eV": 9.78}, "its_peak": {"eV": 72, "Å²": 36.1}, "BEB_rate_coefficient_for_Maxwellian_electrons_m³_per_s": {"kT = 2 eV": {"value": 2.2e-15, "with_the_methods'_highest_and_lowest_ionisation_energies": [2.2e-15, 2.5e-15]}, "kT = 3 eV": {"value": 1.2e-14, "with_the_methods'_highest_and_lowest_ionisation_energies": [1.2e-14, 1.3e-14]}, "kT = 5 eV": {"value": 6.1e-14, "with_the_methods'_highest_and_lowest_ionisation_energies": [6.1e-14, 6.4e-14]}, "kT = 10 eV": {"value": 2.7e-13, "with_the_methods'_highest_and_lowest_ionisation_energies": [2.7e-13, 2.8e-13]}}, "on_G₀W₀'s_levels": {"G₀W₀_levels_[binding_eV,kinetic_eV,electrons,make-up]": [[6.9, 35.8, 2, "98% C 2p"], [8.5, 34.4, 4, "83% C 2p"], [8.8, 28.7, 2, "98% C 2p"], [9.0, 32.7, 4, "87% C 2p"], [12.6, 29.9, 4, "88% C 2p"], [12.7, 37.0, 10, "79% C 2p"], [13.1, 36.3, 4, "75% C 2p, 22% H 1s"], [13.5, 34.8, 10, "71% C 2p, 25% H 1s"], [13.6, 23.8, 2, "88% C 2p"], [17.0, 28.0, 4, "56% C 2p, 30% H 1s"], [17.5, 27.1, 2, "56% C 2p, 28% H 1s"], [17.5, 36.7, 6, "49% C 2p, 24% C 2s"], [17.9, 34.6, 6, "50% C 2p, 23% H 1s"], [22.0, 42.9, 6, "55% C 2s, 29% C 2p"], [22.3, 40.7, 6, "53% C 2s, 30% C 2p"], [26.5, 39.2, 6, "64% C 2s, 23% C 2p"], [38.0, 56.3, 6, "98% Sc 3p"], [61.6, 32.2, 2, "96% Sc 3s", "DFT's"], [279.4, 435.4, 30, "99% C 1s", "DFT's"]], "BEB_cross_section_Å²": {"8 eV": 0.316, "10 eV": 2.07, "12 eV": 4.38, "15 eV": 9.22, "20 eV": 17.9, "30 eV": 30.3, "50 eV": 39.8, "70 eV": 41.4, "100 eV": 39.9, "200 eV": 31.2, "500 eV": 18.1, "1000 eV": 10.9}, "its_peak": {"eV": 70, "Å²": 41.4}, "BEB_rate_coefficient_for_Maxwellian_electrons_m³_per_s": {"kT = 2 eV": 2.5e-15, "kT = 3 eV": 1.4e-14, "kT = 5 eV": 7.3e-14, "kT = 10 eV": 3.2e-13}, "agreement": "Its first level, at 6.93 eV, is within 1% of ωB97M-V's vertical ionisation energy. Its peak is 15% above that on Hartree–Fock's levels, and its rate at kT = 3 eV is 17% above theirs."}, "in_ωB97M-V": {"dipole_moment_D": 0.01, "mean_polarisability_Å³": 27.8}, "atoms_in_ωB97X-D3(BJ)_Å": "Sc 0.000 0.000 0.000; C 0.574 0.466 2.404; C 1.085 1.581 1.686; C -0.012 2.328 1.209; C -1.196 1.641 1.549; C -0.833 0.503 2.319; H 1.173 -0.277 2.927; H 2.139 1.842 1.573; H 0.047 3.245 0.628; H -2.214 1.956 1.313; H -1.529 -0.207 2.764; C 1.048 -2.236 0.649; C 0.689 -2.308 -0.724; C -0.718 -2.272 -0.808; C -1.233 -2.176 0.513; C -0.142 -2.209 1.405; H 2.064 -2.252 1.047; H 1.387 -2.384 -1.557; H -1.315 -2.312 -1.718; H -2.289 -2.140 0.788; H -0.205 -2.162 2.490; C 0.847 1.788 -1.554; C 1.288 0.567 -2.129; C 0.154 -0.118 -2.614; C -0.993 0.626 -2.267; C -0.561 1.825 -1.639; H 1.491 2.556 -1.130; H 2.326 0.242 -2.226; H 0.159 -1.081 -3.119; H -2.026 0.356 -2.490; H -1.210 2.627 -1.292", "run_times": ["ωB97X-D3(BJ) relaxations of a neutral species, with its vibrations, and its single points in four functionals and with spin–orbit coupling, and its ions at that structure, its Hartree–Fock orbitals and its dipole in small fields, in PySCF (31 atoms): 3,921 s on 16 vCPUs (AMD EPYC).", "ωB97X-D3(BJ) single points of a neutral and its cation, with the neutral's Hartree–Fock orbitals and G0W0 levels, in PySCF (31 atoms): 1,319 s on 32 vCPUs (AMD EPYC)."]}